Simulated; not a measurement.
{"formula": "Y2Pt2Cu", "space_group": "Immm", "property": "orbital make-up of the electronic states", "method": {"name": "r²SCAN, with Löwdin's projections of the states", "program": "our DFT code", "known_error": "In our tests on 61 crystals, our DFT code and VASP agreed within 0.05 eV on a centre and 1 point on a share nine times in ten, but another choice of orbitals often changes a share by 10 to 60% of itself, and typically moves a centre by 0.1 eV, or by 0.3 for an early metal's d and 0.7 for a metal's p."}, "notes": ["Our DFT code projects the states on free atoms' orbitals, made orthogonal by Löwdin's method, and our own script averages over energy, so counts and shares are approximate.", "A shell's centre is the mean energy of the middle 80% of its filled states, over all its element's atoms, and its marks are the means around their 10% and 90% points. Its count includes its share of the bonds, so a formally empty shell has one too.", "Energies are from the Fermi level, and states are counted down to −12 eV, or −17 for Y 4d. A shell may have gaps between its marks, so its centre is a mean and needn't be a level. Weight in a distant band can pull a mark far out, and the centre too.", "Densities of states are of both spins, and are converged to about 5%, except beside narrow peaks and in dips. Those at the Fermi level are averaged over about 0.1 eV, so beside a steep edge they take in its tail.", "The rest of the states lies in shells that aren't named, such as most elements' outer s, or in no orbital, as between the atoms. Most metals' empty p shells aren't projected on, so their neighbours' counts and shares take in part of that weight.", "The d shell of Y is wide enough to take in part of the neighbours' states, so its weight in the filled states and at the Fermi level can be too high.", "These states are calculated without spin–orbit coupling, which would split Pt 5d."], "values": {"filled_shells": {"Y 4d": {"electrons_per_atom": 2.0, "centre_eV": -2.89, "lower_mark_eV": -5.2, "upper_mark_eV": -0.3}, "Pt 5d": {"electrons_per_atom": 9.0, "centre_eV": -3.8, "lower_mark_eV": -5.0, "upper_mark_eV": -2.1}, "Cu 3d": {"electrons_per_atom": 9.7, "centre_eV": -2.76, "lower_mark_eV": -4.3, "upper_mark_eV": -1.8}}, "states_at_the_fermi_level_per_eV_per_atom": 0.45, "mean_states_per_eV_per_atom_in_ranges_from_the_fermi_level": {"−1.5 to 0 eV": 0.46, "−0.3 to 0 eV": 0.46, "0 to 0.3 eV": 0.63, "0 to 1.5 eV": 0.7}, "shares_at_the_fermi_level_percent": {"Y 4d": 60, "Pt 5d": 11, "Cu 3d": 4, "the rest": 25}, "states_at_the_fermi_level_per_eV_per_atom_of_its_element": {"Y 4d": 0.68, "Pt 5d": 0.13, "Cu 3d": 0.084}}, "structure": {"cell": {"a": 4.268, "b": 5.699, "c": 8.254}, "sites": [["Y", "4i", 0, 0, 0.3008], ["Pt", "4g", 0, 0.2595, 0], ["Cu", "2b", 0, 0.5, 0.5]], "relaxed_in": "r²SCAN", "starting_structure": "a calculated one from the Alexandria database"}, "ground_state": {"method": "r²SCAN", "program": "our DFT code", "energy_above_hull_meV_per_atom": 61, "magnetic_order": "none"}, "notes_on_the_results": {"notes": ["Within 1.5 eV of the Fermi level the density of states, per eV and atom and averaged over about 0.1 eV, is highest (0.94) at the upper end of that range. Within 1.5 eV of the Fermi level it is lowest (0.35) at −1.05 eV."]}, "run_times": {"this_property": ["Our DFT code, r²SCAN single point with density of states (5 atoms, 10×10×10 k-mesh, 19×19×19 k-mesh for the density of states): 23 s on 16 vCPUs (AMD EPYC)."]}}